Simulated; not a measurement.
{"formula": "YbB6", "space_group": "Pm-3m", "property": "relaxed structure and ground state", "method": {"name": "r²SCAN+D4", "program": "dft", "in_general": "The crystal is relaxed with density functional theory in a plane-wave PAW code, using r²SCAN+D4, with spin. That is r²SCAN, a meta-GGA functional, with the D4 correction for dispersion forces. DFT starts from a learned potential's guess (PET-MAD or PET-OMat) where that lies near the starting structure, and from the starting structure too where the guess goes far. A few collinear magnetic orders are tried wherever a moment survives, and the relaxation keeps the starting symmetry unless such an order lowers it. All this is at 0 K, for perfectly ordered crystals, without zero-point energy, spin–orbit coupling or a Hubbard U. D4 adds an attraction between pairs of atoms, whose strength goes by their elements, their numbers of neighbours and their estimated charges, and a term for triples. For many elements the pairs' strength can change abruptly with the number of neighbours, which put steps of up to 40 meV per atom in the energies of their measured crystals as we scaled the cells. Such steps turned up with Be, Na, Mg, K, Ca, Cr, Mn, Fe, Co, Ni, Rb, Sr, Tc, Ru, Pd, In, Sn, Cs, Ba, Eu, Re, Os, Tl and Pb, though seldom with some of them. Smaller ones, of up to about 7 meV per atom, also turned up with some of the other elements, most often Mo and W.", "caveats": ["r²SCAN binds trivalent Yb too weakly, by about 0.6 eV for each Yb atom beyond its usual error, and divalent YbCl₂ by 0.4, in our tests against measurement. It also puts Yb's filled 4f levels too high, which narrows the gap of a compound of divalent Yb or closes it."]}, "notes": ["r²SCAN binds trivalent Yb too weakly, by about 0.6 eV for each Yb atom beyond its usual error, and divalent YbCl₂ by 0.4, in our tests against measurement. It also puts Yb's filled 4f levels too high, which narrows the gap of a compound of divalent Yb or closes it."], "structure": {"cell": {"a": 4.098}, "sites": [["Yb", "1a", 0, 0, 0], ["B", "6f", 0.2004, 0.5, 0.5]], "relaxed_in": "r²SCAN+D4", "starting_structure": "a calculated one from the Materials Project", "before_relaxation": {"space_group": "Pm-3m", "cell": {"a": 4.128}, "sites": [["Yb", "1a", 0, 0, 0], ["B", "6f", 0.2014, 0.5, 0.5]]}}, "values": {"volume_Å3_per_atom": 9.83, "density_g_per_cm3": 5.74, "formation_energy_eV_per_atom": -0.497, "band_gap_eV": 0.0, "magnetic_order": "none"}, "notes_on_the_results": {"notes": ["Relaxed YbB₆: space group Pm-3m, 7 atoms in the primitive cell, 9.83 Å³ per atom, 5.74 g/cm³", "Neighbours: Yb has 24 B at 3.01 Å. B has 5 B (1 at 1.64 and 4 at 1.74 Å) and 4 Yb at 3.01 Å.", "Formation energy: −0.497 eV per atom, from fcc Yb (space group Fm-3m) and α-rhombohedral B (space group R-3m).", "Magnetism: no moments survive from a start with parallel spins.", "Band gap (r²SCAN+D4): none, as the valence and conduction bands overlap, by at least 0.04 eV. The density of states at the Fermi level, averaged over about 0.1 eV, is 0.24 per eV per atom."]}, "run_times": {"this_calculation": ["r²SCAN+D4 single point, 5 runs (7 atoms): from 2 s (500 k-points, light settings) to 7 s (500 k-points, spin-polarised, light settings) on 4 vCPUs, summing to 18 s.", "r²SCAN+D4 relaxation (7 atoms, 256 k-points, 5 steps): 6 s on 4 vCPUs (AMD EPYC).", "r²SCAN+D4 single point with band energies, 4 runs (7 atoms, 686 k-points): from 2 s (bands at 21 k-points) to 6 s (bands at 387 k-points) on 4 vCPUs (AMD EPYC), summing to 15 s.", "Together these used 2.6 vCPU-minutes."]}}